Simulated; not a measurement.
{"material": "amorphous SiO₂/largely crystalline HfO₂ with an oxide layer of 50% In and 50% Mo", "family": "dipole layers between amorphous silica and largely crystalline hafnia", "design": {"dopant": "Mo", "codopant": "In", "share": 50}, "added_cations_1e14_per_cm2": {"In": 3.63, "Mo": 3.63}, "method": "Learned potentials made this structure. NEP89 quenched the two films, and PET-MAD relaxed them, and then, with every mass set to 25 u, melted the middle of the stack at 5000 K, held it at 3200 K for 4.5 ps, cooled it to 1400 K in 9 ps and then to 100 K, and relaxed it. r²SCAN at 500 eV (PAW, Γ point, dipole correction) then relaxed it for up to 12 steps, towards 0.12 eV/Å. Atoms tagged 0 stayed where the potentials put them, and those tagged 2 moved as one body. The undoped stacks' and crystalline oxides' values were calculated beforehand in the DFT code, with the same PAW files. A threshold shift is the vacuum step of a blank, which is the same stack with a layer of HfO₂, less this stack's.", "check_against_measurements": "This method missed its check: for six elements, differences between mean shifts were 0.32 V off, where 0.25 was allowed and predicting no change gives 0.44. That supports a large change's direction, and not its size. The other quantities are unchecked. No measured shift was compared for In. No measured shift was compared for Mo.", "limits": "There is no silicon channel, gate metal or fixed charge, and the layer was put at the interface by hand. The potentials have no explicit long-range electrostatics. PET-MAD's energies favour large dipoles more than r²SCAN's do, so it probably exaggerates differences between layers. The slab's free faces can set its gap. The melt's height is fixed by an assumed volume for each oxide, which the added thickness mostly repeats.", "note": "This is one small glass. Its step scatters from glass to glass by 0.6 to 1.2 V, depending on the layer, so only the mean of many is a prediction. A state's shares are as the DFT code divides it among the atoms, and another division would give other shares.", "zero_of_the_shifts": "The blank only adds HfO₂ to HfO₂, which should shift nothing, yet its vacuum step lies 0.26 ± 0.05 V from that of the stack with no layer, for an unknown cause. So the zero of these shifts is unsure by about that much, and those from the blank were mostly more negative than the measured ones. This layer's mean shift is negative from the blank and positive from the stack with no layer, so the calculation doesn't show which way it moves a threshold.", "threshold_shift_of_all_cells_V": {"mean": -0.236, "standard_error": 0.079, "cells": 126, "mean_from_the_stack_with_no_layer": 0.022}, "r2SCAN": {"vacuum_step_hafnia_less_silica_eV": -0.309, "slab_gap_eV": 1.677, "highest_filled_state_shares": {"O": 0.96, "Si": 0.0, "Hf": 0.04, "In": 0.0, "Mo": 0.0}, "lowest_empty_state_shares": {"O": 0.41, "Si": 0.01, "Hf": 0.02, "In": 0.01, "Mo": 0.55}, "threshold_shift_V": -1.615, "largest_force_left_eV_per_angstrom": 0.085, "dopants": {"In": {"effective_coordination_number": 4.64, "oxygen_bond_angstrom": 2.116, "share_of_its_oxygens_on_Si": 0.47, "share_of_its_oxygens_on_Hf": 0.67}, "Mo": {"effective_coordination_number": 4.08, "oxygen_bond_angstrom": 1.795, "share_of_its_oxygens_on_Si": 0.18, "share_of_its_oxygens_on_Hf": 0.71}}, "Si_O_Si_bridges": 41, "oxygens_on_one_Si": 14, "O_O_bonds": 0}, "structure_from_the_learned_potentials": {"cell_angstrom": [10.5, 10.5, 30.0], "elements": "O O O O O Si O Si O O O O Si O Si O Si O Si O O O O Si O Si Si Si O Si O O O Si O Si Si O Si Si O O Si O O Si O Si O O O O O O O Si Si O O O O Si O O O O O O Si O O Si O O O O Hf O Hf Hf Hf Hf O O O O O O O Hf O O O O O O Hf O Hf Hf O O O O O O Hf O O O O Hf O Hf O O O Hf O Hf O O O O Hf O O O O O Hf Hf Hf O O Hf Hf O O Hf O Hf Hf Hf O O O O O O O O In Mo O Mo In O Mo O O In O O O O O Mo O In", "tags": "11101000101010011001111111101001000111111101001000110011101000000100001011211122222121222121112122121111212211212121222222112212221211111211211211111111111111111111111111", "positions_angstrom": [[5.008, 1.511, 10.466], [2.12, 7.838, 10.012], [6.77, 3.48, 11.062], [7.817, 4.798, 8.099], [9.408, 3.077, 11.968], [1.522, 1.25, 6.348], [5.402, 3.393, 7.842], [4.64, 0.647, 6.479], [9.542, 1.186, 16.033], [2.52, 8.545, 5.528], [4.348, 4.168, 9.928], [1.077, 5.396, 6.829], [4.822, 0.154, 9.545], [9.558, 6.74, 8.06], [8.636, 4.002, 6.943], [9.363, 1.103, 9.452], [1.388, 8.683, 11.208], [3.071, 0.876, 6.234], [10.462, 2.067, 8.701], [4.388, 3.215, 16.568], [2.606, 9.207, 12.109], [8.923, 5.086, 10.446], [2.998, 1.959, 14.109], [7.602, 4.702, 14.593], [0.65, 1.298, 12.62], [0.218, 7.901, 13.697], [5.99, 3.087, 16.326], [1.106, 8.886, 6.245], [9.259, 7.607, 14.28], [4.436, 5.568, 5.847], [0.708, 10.421, 5.785], [0.685, 2.7, 10.068], [4.964, 9.688, 5.846], [10.241, 6.297, 6.641], [1.336, 2.779, 5.742], [7.167, 8.422, 10.035], [5.165, 3.094, 10.902], [8.702, 10.443, 12.017], [3.035, 3.34, 13.216], [9.387, 10.318, 10.48], [0.308, 7.816, 12.081], [8.499, 9.246, 9.67], [2.011, 4.146, 6.375], [0.442, 9.854, 10.563], [1.316, 8.785, 7.872], [4.153, 4.334, 8.327], [1.685, 3.581, 12.328], [5.995, 3.208, 6.318], [0.04, 7.7, 5.863], [4.352, 5.691, 7.468], [1.348, 6.747, 14.08], [8.479, 6.754, 17.366], [7.597, 3.036, 6.212], [9.241, 5.176, 5.973], [3.286, 10.088, 9.546], [0.478, 2.66, 11.695], [8.2, 4.124, 11.585], [9.753, 3.099, 7.684], [7.398, 6.952, 9.408], [5.626, 4.54, 5.453], [3.855, 8.33, 7.767], [4.02, 8.399, 6.137], [4.667, 7.1, 5.401], [5.421, 1.825, 5.714], [1.115, 1.322, 7.893], [5.864, 9.399, 9.769], [2.792, 3.655, 7.728], [5.012, 0.698, 8.063], [2.661, 8.774, 8.789], [3.067, 4.83, 5.333], [4.381, 3.308, 12.32], [8.626, 5.834, 9.028], [7.545, 5.278, 19.303], [9.319, 8.683, 20.655], [2.221, 2.069, 24.666], [3.081, 4.655, 14.253], [4.399, 8.879, 17.04], [5.422, 5.911, 20.955], [7.471, 8.466, 24.239], [2.219, 5.88, 23.144], [0.47, 8.467, 24.241], [0.471, 3.216, 24.241], [7.471, 6.993, 22.851], [4.25, 7.806, 18.609], [0.47, 9.718, 22.657], [9.452, 3.195, 20.826], [0.471, 1.745, 22.851], [5.721, 7.321, 24.665], [0.471, 4.468, 22.658], [7.816, 0.229, 16.762], [9.218, 9.76, 24.612], [0.346, 7.761, 18.972], [2.149, 5.666, 20.886], [8.857, 4.314, 15.565], [9.219, 2.069, 24.665], [6.502, 9.075, 16.723], [3.971, 8.466, 24.242], [7.469, 1.744, 22.851], [7.495, 9.633, 20.516], [5.72, 5.88, 23.143], [4.257, 2.63, 19.486], [10.119, 5.214, 18.718], [2.209, 0.513, 20.893], [6.331, 8.316, 14.191], [2.22, 7.32, 24.667], [2.025, 4.876, 16.749], [5.719, 0.631, 23.14], [9.22, 7.319, 24.666], [5.72, 0.238, 20.905], [2.164, 2.044, 17.074], [3.968, 4.466, 22.66], [4.012, 0.726, 20.016], [7.47, 9.717, 22.655], [0.462, 4.648, 20.49], [3.968, 9.716, 22.658], [4.063, 5.181, 18.874], [2.218, 9.761, 24.615], [2.219, 0.631, 23.142], [0.47, 6.994, 22.852], [9.22, 0.631, 23.14], [5.72, 2.07, 24.666], [5.719, 4.512, 24.617], [0.415, 10.297, 18.715], [9.47, 5.924, 21.073], [7.47, 3.216, 24.241], [3.97, 1.744, 22.852], [7.06, 7.99, 19.662], [3.97, 6.992, 22.855], [7.468, 4.467, 22.658], [2.217, 4.511, 24.618], [5.801, 4.454, 19.658], [9.22, 5.88, 23.142], [3.706, 6.836, 20.255], [4.227, 0.092, 18.106], [2.43, 8.34, 20.609], [7.835, 7.744, 15.701], [2.939, 3.605, 18.223], [9.22, 4.509, 24.614], [1.327, 3.215, 19.288], [8.795, 6.973, 19.537], [5.721, 9.762, 24.614], [0.815, 9.407, 20.538], [8.598, 4.737, 17.531], [3.97, 3.215, 24.242], [5.679, 0.005, 12.723], [6.282, 1.479, 16.384], [0.669, 9.415, 14.246], [9.052, 2.643, 18.296], [6.446, 3.561, 14.847], [7.124, 8.237, 11.663], [3.621, 7.035, 15.869], [0.827, 7.062, 16.417], [0.334, 1.582, 17.717], [2.369, 5.938, 15.391], [7.797, 0.391, 18.802], [8.419, 2.107, 19.963], [2.531, 10.455, 13.616], [7.892, 4.852, 13.004], [6.965, 9.466, 13.043], [2.13, 9.195, 17.078], [7.961, 10.189, 14.584], [9.762, 0.544, 13.956], [6.985, 6.046, 15.225], [9.361, 9.117, 16.743], [6.647, 3.88, 17.564], [9.025, 0.682, 20.966], [3.828, 9.974, 15.228], [0.531, 8.529, 17.362], [6.815, 2.706, 20.275], [3.799, 1.28, 16.119]]}, "structure_after_r2SCAN": {"cell_angstrom": [10.5, 10.5, 30.0], "elements": "O O O O O Si O Si O O O O Si O Si O Si O Si O O O O Si O Si Si Si O Si O O O Si O Si Si O Si Si O O Si O O Si O Si O O O O O O O Si Si O O O O Si O O O O O O Si O O Si O O O O Hf O Hf Hf Hf Hf O O O O O O O Hf O O O O O O Hf O Hf Hf O O O O O O Hf O O O O Hf O Hf O O O Hf O Hf O O O O Hf O O O O O Hf Hf Hf O O Hf Hf O O Hf O Hf Hf Hf O O O O O O O O In Mo O Mo In O Mo O O In O O O O O Mo O In", "tags": "11101000101010011001111111101001000111111101001000110011101000000100001011211122222121222121112122121111212211212121222222112212221211111211211211111111111111111111111111", "positions_angstrom": [[5.022, 1.536, 10.429], [2.122, 7.823, 9.989], [6.837, 3.464, 10.99], [7.817, 4.798, 8.099], [9.457, 3.103, 11.967], [1.522, 1.25, 6.348], [5.402, 3.393, 7.842], [4.64, 0.647, 6.479], [9.579, 1.304, 15.852], [2.52, 8.545, 5.528], [4.383, 4.194, 9.918], [1.077, 5.396, 6.829], [4.833, 0.158, 9.542], [9.558, 6.74, 8.06], [8.636, 4.002, 6.943], [9.342, 1.122, 9.415], [1.371, 8.709, 11.142], [3.071, 0.876, 6.234], [10.462, 2.067, 8.701], [4.422, 3.351, 16.362], [2.579, 9.202, 12.066], [9.003, 5.068, 10.396], [3.028, 2.043, 13.996], [7.617, 4.836, 14.438], [0.724, 1.332, 12.534], [0.186, 7.955, 13.578], [6.02, 3.208, 16.132], [1.106, 8.886, 6.245], [9.21, 7.702, 14.133], [4.436, 5.568, 5.847], [0.708, 10.421, 5.785], [0.69, 2.728, 10.028], [4.964, 9.688, 5.846], [10.241, 6.297, 6.641], [1.336, 2.779, 5.742], [7.187, 8.429, 10.01], [5.222, 3.111, 10.863], [8.73, 10.488, 11.928], [3.09, 3.43, 13.129], [9.398, 10.32, 10.41], [0.228, 7.885, 11.958], [8.518, 9.237, 9.604], [2.011, 4.146, 6.375], [0.469, 9.897, 10.462], [1.316, 8.785, 7.872], [4.153, 4.334, 8.327], [1.748, 3.64, 12.22], [5.995, 3.208, 6.318], [0.04, 7.7, 5.863], [4.352, 5.691, 7.468], [1.282, 6.754, 13.881], [8.539, 6.857, 17.174], [7.597, 3.036, 6.212], [9.241, 5.176, 5.973], [3.296, 10.087, 9.545], [0.531, 2.709, 11.651], [8.251, 4.131, 11.524], [9.753, 3.099, 7.684], [7.403, 6.938, 9.421], [5.626, 4.54, 5.453], [3.855, 8.33, 7.767], [4.02, 8.399, 6.137], [4.667, 7.1, 5.401], [5.421, 1.825, 5.714], [1.115, 1.322, 7.893], [5.883, 9.405, 9.743], [2.792, 3.655, 7.728], [5.012, 0.698, 8.063], [2.661, 8.774, 8.789], [3.067, 4.83, 5.333], [4.466, 3.356, 12.28], [8.626, 5.834, 9.028], [7.615, 5.399, 19.088], [9.392, 8.806, 20.406], [2.297, 2.19, 24.406], [3.126, 4.77, 14.105], [4.454, 8.982, 16.811], [5.504, 6.044, 20.71], [7.547, 8.588, 23.979], [2.296, 6.002, 22.884], [0.547, 8.589, 23.982], [0.547, 3.338, 23.982], [7.547, 7.115, 22.591], [4.291, 7.894, 18.352], [0.546, 9.84, 22.397], [9.5, 3.325, 20.604], [0.548, 1.866, 22.592], [5.798, 7.443, 24.406], [0.547, 4.589, 22.399], [7.859, 0.366, 16.602], [9.295, 9.882, 24.353], [0.412, 7.872, 18.718], [2.22, 5.761, 20.618], [8.893, 4.466, 15.375], [9.296, 2.19, 24.405], [6.559, 9.207, 16.577], [4.048, 8.588, 23.983], [7.546, 1.865, 22.591], [7.562, 9.747, 20.282], [5.796, 6.001, 22.884], [4.301, 2.722, 19.256], [10.195, 5.324, 18.481], [2.257, 0.628, 20.638], [6.239, 8.445, 14.121], [2.296, 7.441, 24.408], [2.062, 5.017, 16.584], [5.796, 0.752, 22.881], [9.297, 7.441, 24.407], [5.794, 0.349, 20.661], [2.228, 2.147, 16.861], [4.045, 4.588, 22.4], [4.077, 0.832, 19.81], [7.546, 9.839, 22.396], [0.529, 4.747, 20.256], [4.045, 9.838, 22.398], [4.149, 5.286, 18.641], [2.294, 9.883, 24.356], [2.296, 0.753, 22.882], [0.547, 7.116, 22.592], [9.297, 0.753, 22.88], [5.796, 2.192, 24.406], [5.796, 4.633, 24.358], [0.452, 10.406, 18.471], [9.559, 6.041, 20.822], [7.546, 3.337, 23.982], [4.047, 1.866, 22.593], [7.126, 8.113, 19.426], [4.046, 7.114, 22.595], [7.544, 4.588, 22.398], [2.294, 4.632, 24.359], [5.881, 4.565, 19.448], [9.297, 6.002, 22.883], [3.777, 6.93, 20.012], [4.279, 0.19, 17.902], [2.49, 8.446, 20.35], [7.837, 7.846, 15.585], [3.011, 3.721, 18.004], [9.296, 4.631, 24.355], [1.365, 3.306, 19.03], [8.866, 7.1, 19.313], [5.797, 9.883, 24.355], [0.888, 9.522, 20.302], [8.657, 4.828, 17.351], [4.047, 3.337, 23.983], [5.673, 0.072, 12.559], [6.298, 1.597, 16.197], [0.66, 9.457, 14.132], [9.079, 2.755, 18.078], [6.494, 3.664, 14.657], [7.174, 8.268, 11.634], [3.619, 7.205, 15.626], [0.892, 7.207, 16.186], [0.397, 1.733, 17.536], [2.374, 6.073, 15.215], [7.839, 0.524, 18.607], [8.465, 2.229, 19.761], [2.533, 10.542, 13.497], [7.914, 4.974, 12.853], [6.937, 9.538, 12.966], [2.175, 9.337, 16.858], [7.946, 10.294, 14.443], [9.775, 0.604, 13.825], [6.966, 6.166, 15.064], [9.369, 9.243, 16.56], [6.691, 3.996, 17.359], [9.118, 0.8, 20.716], [3.893, 10.075, 15.032], [0.572, 8.68, 17.136], [6.847, 2.815, 20.066], [3.883, 1.369, 15.965]]}, "run_times": ["melt and quench of 2 cells with the learned potential PET-MAD, 64 runs (170 atoms): 1,964 to 9,350 s each on 4 vCPUs (AMD EPYC, Intel Xeon).", "r²SCAN relaxation, 128 runs (170 atoms): 116 to 1,309 s each on 16 vCPUs (AMD EPYC, Intel Xeon).", "HSE06 single point, 4 runs (170 atoms): 805 to 995 s each on 16 vCPUs (Intel Xeon)."]}